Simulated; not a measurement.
{"formula": "BaMnFeP2", "space_group": "I-4m2", "property": "magnetic ground state among collinear orders", "method": {"name": "r²SCAN", "program": "dft", "known_error": "On metals of V to Ni other than oxides and halides in our tests, it told rightly whether a magnet has a net moment or is an antiferromagnet in 82 of 96, made strong magnets' net moments 14% too large on average, and gave moments to 13 of 22 that have no magnetic order. Its competing phases and elements may have used any of our builds. Put on one zero, their energies agreed within 0.13 meV per atom in nine of ten, but about one magnetic run in fifty ended in another state."}, "notes": ["The moments are spins alone, and a site's is that within a sphere whose radius is about 0.4 of its atom's shortest bond.", "The polarisation is averaged over about 0.1 eV.", "Moments that are too large can reverse the polarisation's sign, as they do in iron.", "r²SCAN puts the magnetic metals Cr, Fe and Co too low in energy beside many of their compounds, so one that has been made can seem unstable, most of all where that element is among its competing phases.", "In our tests r²SCAN made most magnetic metals' net moments too large, a few by over half. A weak moment can be several times too large, and even a large one may not be real."], "caution": "Some of these results are doubtful; see the notes after them.", "values": {"magnetic_order": "ferrimagnetic", "kind_of_order_is_decided_in_this_method": true, "net_moment_μB_per_formula_unit": 0.99, "magnetisation_T": 0.11, "site_moments_μB": {"Mn": 3.45, "Fe": -2.62, "P": -0.04}, "spin_polarisation_at_fermi_level_percent": 88, "list_of_orders": [{"order": "the ground state's order (spins opposed in all of the Fe–Mn pairs at 2.81 Å, none of the Mn–Mn pairs at 3.97 Å and all of the Fe–Mn pairs at 6.40 Å)", "energy_meV_per_magnetic_atom": 0}, {"order": "spins opposed in all of the Fe–Mn pairs at 2.81 Å, none of the Mn–Mn pairs at 3.97 Å and none of the Fe–Mn pairs at 6.40 Å", "energy_meV_per_magnetic_atom": 17.7}, {"order": "spins opposed in half of the Fe–Mn pairs at 2.81 Å, all of the Mn–Mn pairs at 3.97 Å and all of the Fe–Mn pairs at 6.40 Å", "energy_meV_per_magnetic_atom": 60}]}, "structure": {"cell": {"a": 3.968, "c": 12.801}, "sites": [["Ba", "2a", 0, 0, 0], ["Mn", "2c", 0, 0.5, 0.25], ["Fe", "2d", 0, 0.5, 0.75], ["P", "4e", 0, 0, 0.3499]], "relaxed_in": "r²SCAN", "starting_structure": "a calculated one from the Open Quantum Materials Database"}, "ground_state": {"method": "r²SCAN", "program": "dft", "energy_above_hull_meV_per_atom": 50}, "notes_on_the_results": {"notes": ["By their coarse meshes of k-points, the list's energies can be several meV off.", "Spins are opposed in all of the Fe–Mn pairs at 2.81 Å and in none of the Fe–Fe pairs at 3.97 Å.", "This is the lowest state found from nine collinear starts. The list's distances and energies, per Mn or Fe atom, are from rougher runs with fewer k-points, on the structure relaxed from parallel spins. Some spins of a parallel start turned over by themselves, so there is no relaxed parallel state to compare with. The list leaves out further states, from +69 up.", "The minority spin has a gap of 0.42 eV, with the Fermi level within 0.05 eV of its upper edge."]}}